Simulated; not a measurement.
{"formula": "Eu4LuSn3S12", "space_group": "Pmc2_1", "property": "band gap", "method": {"name": "HSE06, without phonons or spin–orbit coupling", "program": "dft", "known_error": "In our tests HSE06 left no gap in two magnets that are measured to have one of about 1 eV or more."}, "notes": ["The calculation keeps the crystal's symmetry, so it could miss a gap that needs orbitals or charges to order, or atoms to pair.", "The remaining notes are on the crystal's structure and ground state.", "r²SCAN can make the volume of a compound of divalent Eu 5% too small.", "r²SCAN can choose the wrong magnetic order in a metal."], "caution": "The crystal's structure or ground state is in some doubt; see the notes after the results.", "values": {"band_gap_eV": 0.0}, "structure": {"cell": {"a": 3.929, "b": 20.179, "c": 11.44}, "sites": [["Eu", "2a", 0, 0.086, 0], ["Eu", "2a", 0, 0.2581, 0.2242], ["Eu", "2a", 0, 0.3787, 0.5895], ["Eu", "2a", 0, 0.4139, 0.9647], ["Lu", "2a", 0, 0.103, 0.6391], ["Sn", "2b", 0.5, 0.0868, 0.3323], ["Sn", "2b", 0.5, 0.2471, 0.8139], ["Sn", "2b", 0.5, 0.4225, 0.3028], ["S", "2a", 0, 0.0135, 0.2603], ["S", "2a", 0, 0.1569, 0.4162], ["S", "2a", 0, 0.238, 0.662], ["S", "2a", 0, 0.2462, 0.9608], ["S", "2a", 0, 0.4884, 0.239], ["S", "2b", 0.5, 0.0288, 0.5302], ["S", "2b", 0.5, 0.1205, 0.8061], ["S", "2b", 0.5, 0.1553, 0.1504], ["S", "2b", 0.5, 0.317, 0.4107], ["S", "2b", 0.5, 0.3517, 0.1224], ["S", "2b", 0.5, 0.3704, 0.7844], ["S", "2b", 0.5, 0.4776, 0.4999]], "relaxed_in": "r²SCAN", "starting_structure": "a calculated one from the Materials Project"}, "ground_state": {"method": "r²SCAN", "program": "dft", "energy_above_hull_meV_per_atom": 0, "band_gap_eV": 0.0, "band_gap_with_spin_orbit_eV": 0.0, "magnetic_order": "ferrimagnetic", "kind_of_order_is_decided_in_this_method": false}, "notes_on_the_results": {"notes": ["It isn't counted as a half-metal in HSE06: the minority spin has a gap of 0.48 eV, but the Fermi level lies at or beyond its lower edge.", "The remaining notes are on the crystal's structure and ground state.", "The magnetic order is undecided, since the lowest states are too close to rank with confidence.", "r²SCAN puts europium's filled 4f states too high, which often closes a gap, and then makes its magnetic order unreliable. In that functional the crystal's electrons nearly fill whole bands, so the real one may well be a semiconductor.", "Spin–orbit coupling takes the ground state's density of states at the Fermi level from 0.81 to 1.45 per eV per atom. So large a change may come from a sharp peak, and is then unreliable."]}, "run_times": {"this_property": ["HSE06 single point with band energies, 2 runs (40 atoms, 10 k-points, bands at 8 k-points, spin-polarised): 3.8 to 5.3 min each on 32 vCPUs.", "PBEsol+U single point, 2 runs (40 atoms, 6 k-points, spin-polarised): 68 to 87 s each on 4 vCPUs (AMD EPYC).", "PBEsol+U search for the lowest filling of the orbitals (40 atoms, 6 k-points, spin-polarised, light settings): 9.9 min on 16 vCPUs (AMD EPYC).", "Together these used 7.7 vCPU-hours."]}}